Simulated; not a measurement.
{"formula": "ScGeMoO6", "space_group": "P4_2nm", "property": "band gap", "method": {"name": "HSE06, without phonons or spin–orbit coupling", "program": "dft", "known_error": "In our one test on a magnet of a 4d or 5d metal HSE06's gap was about 2 eV wider than the measured one, and in 44 magnetic insulators of 3d metals it missed by 0.7 eV on average."}, "notes": ["Those differ slightly, which adds to the error of any difference between the runs, and can by itself fail a check.", "HSE06's band edges were sought on its k-mesh, at points where the ground state's bands lie at or near their edges, and where its own levels pointed to a narrower gap. So a place that symmetry doesn't fix is usually taken from those bands, and is only rough.", "An atomic sphere holds only a third to three quarters of a 4d or 5d ion's spin.", "Coordinates of k are in the reciprocal axes of the conventional cell.", "The remaining notes are on the crystal's structure and ground state.", "The gap in r²SCAN+U may be too narrow, but a U on Mo or W can also open a gap in a crystal that is really a metal.", "r²SCAN+U can choose the wrong magnetic order, or give one to a crystal that really has none.", "A U can give moments to a compound with one d electron that really has none, as it does the metal SrVO₃, and VO₂, whose ions really pair."], "caution": "Some of these results are doubtful; see the notes after them.", "values": {"band_gap_eV": 2.4, "gap_type": "direct", "valence_top_at": "near k = (0.5, 0.07, 0.5)", "conduction_bottom_at": "near k = (0.5, 0.07, 0.5)", "least_direct_gap_eV": 2.4, "sizes_of_the_largest_moments_within_atomic_spheres_μB": {"Mo": 0.52}}, "structure": {"cell": {"a": 4.59, "c": 9.198}, "sites": [["Sc", "2a", 0, 0, 0], ["Ge", "2a", 0, 0, 0.3373], ["Mo", "2a", 0, 0, 0.6687], ["O", "4c", 0.1839, 0.1839, 0.4988], ["O", "4c", 0.2036, 0.2036, 0.1845], ["O", "4c", 0.2101, 0.2101, 0.8319]], "relaxed_in": "r²SCAN+U (U = 2.7 eV on Mo)", "starting_structure": "a calculated one from the Alexandria database"}, "ground_state": {"method": "r²SCAN+U", "program": "dft", "energy_above_hull_meV_per_atom": 51, "band_gap_eV": 2.06, "magnetic_order": "antiferromagnetic"}, "notes_on_the_results": {"notes": ["HSE06 can hold up moments and open a false gap in a compound of a 4d or 5d metal that is really a metal, as many ruthenates and molybdates are."]}, "run_times": {"this_property": ["HSE06 single point with band energies (18 atoms, 75 k-points, bands at 8 k-points, spin-polarised): 1.8 min on 16 vCPUs (AMD EPYC).", "PBEsol+U single point, 2 runs (18 atoms, 16 k-points, spin-polarised): 7 to 12 s each on 4 vCPUs (AMD EPYC).", "PBEsol+U search for the lowest filling of the orbitals (18 atoms, 16 k-points, spin-polarised, light settings): 52 s on 4 vCPUs (AMD EPYC).", "HSE06 single point with band energies (18 atoms, 75 k-points, bands at 9 k-points, spin-polarised): 5.2 min on 16 vCPUs (AMD EPYC).", "Together these used 2.0 vCPU-hours."]}}